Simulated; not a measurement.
{"formula": "Ba2MgSnS5", "space_group": "Cmc2_1", "property": "large polarons", "method": {"name": "r²SCAN+rVV10, by Fröhlich's model and Feynman's solution of it, from the band masses, the Born charges and the vibrations at Γ, with the response to a field in r²SCAN", "program": "dft", "known_error": "In our tests on six simple semiconductors and halides, the electrons' coupling lay within 20% of the value that follows from measurements in five (listed by Devreese, arXiv:cond-mat/0004497) and was half of it in CuCl (whose measured phonon we took from memory), and holes, edges of d or f bands and compounds of Pb, Bi or Po weren't tested."}, "notes": ["Spin–orbit coupling is left out. Where an edge is made of the levels of Sn, other than s levels, it can change that carrier's mass severalfold, and the other values change with the mass.", "Masses are in electron masses, at the polar phonons' energy from each band edge, and α is the Fröhlich coupling. The model leaves out short-range forces, which can trap a carrier whatever its α."], "caution": "Some of these results are doubtful; see the notes after them.", "structure": {"cell": {"a": 3.997, "b": 18.593, "c": 12.55}, "sites": [["Ba", "4a", 0, 0.1267, 0], ["Ba", "4a", 0, 0.133, 0.3701], ["Mg", "4a", 0, 0.2245, 0.65], ["Sn", "4a", 0, 0.4377, 0.2373], ["S", "4a", 0, 0.0397, 0.6259], ["S", "4a", 0, 0.2941, 0.0266], ["S", "4a", 0, 0.3156, 0.2979], ["S", "4a", 0, 0.3535, 0.6817], ["S", "4a", 0, 0.4984, 0.4029]], "relaxed_in": "r²SCAN+rVV10", "starting_structure": "a calculated one from the Alexandria database"}, "values": {"electron_frohlich_coupling": 1.22, "electron_polaron_binding_meV": 36, "electron_polaron_mass_m_e": 0.36, "hole_frohlich_coupling": 3.16, "hole_polaron_binding_meV": 96, "hole_polaron_mass_m_e": 4.8, "mean_longitudinal_polar_phonon_meV": 29}, "ground_state": {"method": "r²SCAN+rVV10", "program": "dft", "energy_above_hull_meV_per_atom": 72, "magnetic_order": "none"}, "notes_on_the_results": {"notes": ["ε∞ is 5.48 and ε₀ is 12.4, and 1/ε∞ − 1/ε₀, as a mean over directions, is 0.102. The longitudinal polar modes that screen most lie between 12 and 47 meV. One mean stands for them only roughly.", "Electrons, at Γ: the conductivity mass is 0.28, and α uses ⟨√m⟩² = 0.29. Summed over the polar modes, α is 1.22, and with a mean phonon of 29 meV the length √(ħ/2mω) is 21.3 Å. The polaron is bound by 36.0 meV, and its mass is 0.36. By direction and band, the masses run from about 0.17 to 0.54 or more, so one mass stands for them only roughly.", "Holes, at Γ: the conductivity mass is 2.1, and α uses ⟨√m⟩² = 2.0. Summed over the polar modes, α is 3.16, and with a mean phonon of 29 meV the length √(ħ/2mω) is 8.2 Å. The polaron is bound by 96.0 meV, and its mass is 4.8. With the band's anisotropy, the coupling adds to the polaron's mass, to first order, as α = 3.84 would in a round band. By direction and band, the masses run from about 0.82 to 4.9 or more, so one mass stands for them only roughly. The band is no ellipsoid, and by a rough estimate its warping could change the polaron's mass by a tenth to a fifth.", "Each band within 0.12 eV of an edge is calculated out to 0.4 Å⁻¹ from it, and interpolated smoothly between the calculated directions. The conductivity mass is from the carriers' mean squared speed in those bands, by Boltzmann's weights. Their kT is set to two fifths of the phonons' energy, so that a parabolic band's current would be carried at that energy.", "For the coupling and the range of masses, a band is taken as a parabola in each direction, which understates α and the polaron's mass where it flattens further out. Where it doesn't reach the phonons' energy, the parabola is fitted where it comes nearest to that, and is rough. In the coupling, a split-off band counts by its Boltzmann factor at 300 K, or is left out if it's over 0.04 eV away and flat in some direction. A polaron's mass is the conductivity mass times the factor that Feynman's whole solution gives for the ellipsoid that best fits its band.", "With so narrow a calculated gap, ε∞ and a light band's mass can be far off, and the polarons' values with them.", "The remaining notes are on the crystal's structure and ground state.", "At its size, the gap in r²SCAN+rVV10 is typically 20 to 40% too narrow, by our tests, and can be under half the real one."]}, "run_times": {"this_property": ["r²SCAN+rVV10 finite-difference Γ-point phonons with their ground state (18 atoms, 80 k-points): 10 min on 16 vCPUs (Intel Xeon).", "r²SCAN DFPT permittivity and Born charges with their ground state (18 atoms, 80 k-points, 270-point k-mesh for the density and further k-points of its own for the field's response): 2.6 min on 16 vCPUs (AMD EPYC).", "r²SCAN+rVV10 single point with band energies (18 atoms, 80 k-points, bands at 56 k-points): 27 s on 16 vCPUs (Intel Xeon).", "Together these used 3.6 vCPU-hours."]}}